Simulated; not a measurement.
{"material": "amorphous Al₇₃Si₁₅Na₁₂ oxide", "family": "silicate glasses and oxynitrides", "design": {"base": "Al", "second": "Na", "second_percent": 12, "third": "Si", "third_percent": 15, "fourth": null, "fourth_percent": 0, "nitrogen": 0}, "nominal_atomic_percent": {"Al": 29.74, "Na": 4.89, "O": 59.27, "Si": 6.11}, "method": "One cell of this glass, which learned potentials quenched from the melt and DFT then relaxed. One cell's values scatter about the glass's. Springs kept the hot anions from pairing. So fast a quench leaves more disorder than a real glass has, and the composition may really crystallise or unmix. VASP then calculated the cells in r²SCAN+rVV10 at one k-point, without spin. A cell counts as relaxed if no force is over 0.15 eV/Å. A learned potential proposes how the ions follow a strain or a field, and directions in which it slides are pinned. That can leave one cell's modulus a fifth too high. The moduli are Voigt's averages, an upper bound. Neighbours are counted within 1.32 times the cation's usual distance to its three nearest anions, and their means are over the cations. The mean bond length averages each kind of bond's median. The formation energy is from the elements' crystals and molecules, whose runs had their own cutoff and k-meshes, with no correction. The electrons' responses are plain r²SCAN's. The spectrum is of independent electrons on a finer mesh, with the empty bands raised by HSE06's shift. Tauc's line is fitted where α is 30,000 to 200,000 per cm, and no gap is given where it ends well below the cells' lowest transitions. The index is at 633 nm, from ε∞ in a finite field, with that spectrum's dispersion.", "check_against_measurements": {"summary": "Against measurements on dense films and bulk glasses of oxides and oxynitrides, this method's mean error, and its root-mean-square error in a change, were: density 1% low and 5% (45 cases); Young's modulus 18% low and 21% (29 cases); index 1% high and 3% (34 cases); dielectric constant κ 3% low and 37% (76 cases); Tauc gap 13% low and 23% (31 cases, and 1 with no value). Over amorphous materials of all sorts, they were 1% high and 2% for 50 bond lengths, and 1% high and 13% for 53 coordination numbers. No formation energy or thermal conductivity was compared.", "properties": {"density": {"bar": "met", "least_change_taken_as_resolved": "12%"}, "Young's modulus": {"bar": "missed, with an error in a change of 21% (23% among films), against a bar of 11% and 64% for predicting no change", "least_change_taken_as_resolved": "26%"}, "refractive index": {"bar": "missed, with an error in a change of 4.1% among films, against a bar of 3.5% and 19% for predicting no change", "least_change_taken_as_resolved": "7%"}, "dielectric constant κ": {"bar": "missed, with an error in a change of 37% (45% among films), against a bar of 15% and 90% for predicting no change", "least_change_taken_as_resolved": "57%"}, "Tauc gap": {"bar": "missed, with an error in a change of 23%, against a bar of 9% and 39% for predicting no change", "least_change_taken_as_resolved": "26%"}, "mean bond length": {"bar": "missed, with an error in a change of 2.7% among films, against a bar of 2% and 22% for predicting no change", "least_change_taken_as_resolved": "4%"}, "mean coordination number": {"bar": "missed, with an error in a change of 13% (15% among films), against a bar of 10% and 69% for predicting no change", "least_change_taken_as_resolved": "17%"}}}, "atoms_in_the_cell": {"Al": 29, "Na": 5, "O": 58, "Si": 6}, "density_g_per_cm3": 2.807, "youngs_modulus_gpa": 97.465, "mean_coordination": 4.375, "mean_bond_length_angstrom": 1.851, "formation_energy_ev_per_atom": -3.072, "static_dielectric_constant": 7.62, "refractive_index": 1.602, "tauc_gap_ev": 5.366, "bulk_modulus_gpa": 83.851, "shear_modulus_gpa": 37.307, "electronic_dielectric_constant": 2.529, "hse06_gap_between_levels_at_gamma_ev": 5.176, "failures": [], "structure_from_the_learned_potential": {"cubic_cell_side_angstrom": 10.577, "positions_angstrom": {"Al": [[6.345, 0.772, 2.632], [2.266, 9.655, 9.994], [2.219, 4.566, 1.361], [3.884, 2.044, 1.316], [4.193, 7.496, 10.4], [0.92, 7.075, 0.303], [6.3, 2.25, 10.316], [8.89, 5.363, 10.067], [0.682, 1.592, 1.471], [7.381, 8.014, 9.162], [4.785, 4.582, 6.537], [6.217, 5.234, 9.043], [7.739, 3.479, 2.175], [3.087, 10.335, 2.482], [5.122, 1.774, 5.253], [2.576, 6.886, 6.637], [6.707, 8.451, 1.552], [9.458, 0.504, 6.612], [0.57, 8.304, 5.576], [0.286, 0.368, 4.315], [10.204, 4.436, 2.039], [3.719, 7.167, 2.479], [5.683, 7.317, 6.295], [0.648, 9.307, 2.39], [4.8, 4.329, 3.387], [3.569, 9.453, 5.056], [10.099, 3.319, 4.756], [9.548, 7.278, 2.765], [6.647, 6.224, 3.55]], "Na": [[5.127, 9.751, 7.934], [7.018, 9.546, 4.91], [8.38, 5.974, 6.714], [8.674, 10.494, 10.172], [3.648, 1.941, 8.382]], "O": [[3.811, 3.669, 2.079], [2.758, 6.987, 0.794], [2.391, 5.753, 2.967], [1.782, 10.203, 3.774], [5.137, 7.62, 1.328], [10.373, 8.04, 1.391], [6.601, 4.468, 3.066], [10.563, 7.563, 7.092], [7.015, 2.014, 1.443], [10.266, 5.751, 3.367], [3.632, 8.745, 3.308], [6.447, 1.544, 4.165], [1.006, 8.467, 9.538], [10.276, 9.868, 5.603], [8.565, 2.217, 7.275], [6.532, 3.908, 10.065], [2.665, 4.32, 10.241], [8.735, 4.544, 1.063], [7.726, 0.051, 6.74], [9.715, 4.202, 6.214], [0.669, 5.493, 1.024], [9.201, 3.348, 3.208], [3.794, 8.961, 9.584], [0.927, 3.283, 1.813], [1.129, 3.948, 4.431], [10.394, 0.392, 2.545], [4.591, 5.989, 9.473], [2.005, 9.494, 1.216], [2.009, 0.636, 9.205], [4.185, 6.256, 6.222], [6.992, 9.758, 2.636], [6.946, 6.807, 5.139], [7.021, 1.169, 9.125], [7.467, 6.33, 9.71], [1.386, 6.483, 5.327], [10.187, 6.547, 9.631], [10.199, 1.658, 5.272], [2.375, 1.26, 1.633], [0.447, 2.711, 8.178], [5.745, 1.852, 6.936], [4.859, 6.116, 3.396], [10.547, 8.29, 3.808], [10.218, 0.277, 8.155], [3.729, 4.047, 7.831], [2.316, 8.601, 6.082], [3.834, 0.621, 5.188], [4.622, 0.686, 2.256], [4.622, 1.886, 10.374], [9.019, 4.347, 8.714], [5.033, 8.835, 5.757], [2.302, 6.226, 8.25], [6.989, 8.969, 10.53], [6.282, 5.011, 7.305], [10.465, 1.403, 10.509], [8.937, 8.65, 8.774], [6.314, 7.809, 7.844], [4.673, 3.593, 5.025], [7.775, 7.155, 2.482]], "Si": [[3.22, 5.09, 8.961], [7.164, 1.359, 7.532], [9.647, 3.421, 7.623], [1.226, 5.495, 4.081], [10.313, 7.879, 8.636], [0.527, 1.284, 9.015]]}}, "structure_relaxed_by_dft": {"cubic_cell_side_angstrom": 10.566, "positions_angstrom": {"Al": [[6.337, 0.767, 2.636], [2.275, 9.649, 9.985], [2.207, 4.568, 1.361], [3.871, 2.042, 1.307], [4.193, 7.48, 10.389], [0.922, 7.072, 0.3], [6.29, 2.237, 10.308], [8.891, 5.363, 10.063], [0.67, 1.596, 1.47], [7.373, 8.007, 9.152], [4.787, 4.573, 6.537], [6.216, 5.225, 9.046], [7.727, 3.47, 2.166], [3.08, 10.332, 2.487], [5.118, 1.783, 5.249], [2.58, 6.886, 6.633], [6.703, 8.44, 1.548], [9.441, 0.502, 6.602], [0.573, 8.3, 5.567], [0.26, 0.361, 4.301], [10.186, 4.431, 2.037], [3.715, 7.161, 2.48], [5.68, 7.32, 6.282], [0.654, 9.295, 2.381], [4.788, 4.328, 3.384], [3.569, 9.454, 5.053], [10.083, 3.317, 4.75], [9.54, 7.268, 2.764], [6.641, 6.211, 3.543]], "Na": [[5.142, 9.746, 7.93], [7.044, 9.524, 4.905], [8.358, 5.968, 6.715], [8.674, 10.477, 10.162], [3.644, 1.928, 8.353]], "O": [[3.799, 3.665, 2.077], [2.753, 6.97, 0.79], [2.389, 5.747, 2.961], [1.768, 10.204, 3.772], [5.132, 7.613, 1.329], [10.359, 8.038, 1.387], [6.587, 4.46, 3.054], [0.001, 7.557, 7.079], [7.008, 1.999, 1.442], [10.253, 5.738, 3.377], [3.62, 8.741, 3.311], [6.445, 1.547, 4.163], [1.006, 8.471, 9.533], [10.242, 9.85, 5.59], [8.56, 2.217, 7.266], [6.523, 3.895, 10.064], [2.646, 4.311, 10.234], [8.719, 4.538, 1.062], [7.708, 0.053, 6.736], [9.699, 4.209, 6.202], [0.653, 5.499, 1.032], [9.184, 3.344, 3.205], [3.796, 8.943, 9.568], [0.923, 3.283, 1.818], [1.132, 3.929, 4.433], [10.372, 0.387, 2.531], [4.588, 5.97, 9.473], [2.013, 9.479, 1.214], [2.013, 0.64, 9.196], [4.193, 6.253, 6.224], [6.979, 9.74, 2.644], [6.942, 6.807, 5.13], [7.026, 1.166, 9.121], [7.465, 6.326, 9.707], [1.4, 6.469, 5.326], [10.186, 6.545, 9.616], [10.17, 1.652, 5.262], [2.363, 1.259, 1.627], [0.454, 2.712, 8.157], [5.732, 1.859, 6.936], [4.851, 6.112, 3.399], [10.559, 8.271, 3.802], [10.217, 0.272, 8.136], [3.716, 4.041, 7.818], [2.32, 8.598, 6.073], [3.833, 0.628, 5.176], [4.614, 0.687, 2.252], [4.612, 1.871, 10.355], [9.01, 4.348, 8.71], [5.038, 8.839, 5.752], [2.304, 6.233, 8.247], [6.985, 8.967, 10.517], [6.283, 4.982, 7.314], [10.451, 1.411, 10.492], [8.926, 8.64, 8.754], [6.301, 7.787, 7.841], [4.674, 3.597, 5.023], [7.769, 7.147, 2.476]], "Si": [[3.212, 5.082, 8.956], [7.156, 1.366, 7.527], [9.638, 3.427, 7.613], [1.23, 5.479, 4.084], [10.311, 7.878, 8.622], [0.529, 1.285, 9.0]]}}, "run_times": ["melt and quench on the learned potential PET-MAD-S 1.6 (with VASP's single points, to correct its pressure), 6 runs (98 to 103 atoms): 4,619 to 6,177 s each on 4 vCPUs (AMD EPYC).", "r²SCAN+rVV10 relaxation in VASP, 6 runs (98 to 103 atoms): 313 to 529 s each on 16 vCPUs (AMD EPYC).", "r²SCAN response to a field in VASP, 4 runs (98 to 103 atoms): 604 to 978 s each on 16 vCPUs (AMD EPYC).", "r²SCAN+rVV10 force constants in VASP, 4 runs (98 to 103 atoms): 688 to 2,220 s each on 16 vCPUs (AMD EPYC, Intel Xeon).", "r²SCAN+rVV10 elastic constants in VASP, 6 runs (98 to 103 atoms): 1,067 to 1,721 s each on 16 vCPUs (AMD EPYC, Intel Xeon).", "HSE06 levels in VASP, 4 runs (98 to 103 atoms): 123 to 163 s each on 16 vCPUs (AMD EPYC).", "r²SCAN optical spectrum in VASP, 4 runs (98 to 103 atoms): 564 to 753 s each on 16 vCPUs (AMD EPYC)."]}